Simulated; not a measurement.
{"formula": "Li2SnSe3", "space_group": "Cc", "property": "point defect", "of": {"defect": "interstitial Se"}, "method": {"name": "r²SCAN+rVV10 supercell at one k-point, searched from several starting structures in PBEsol, corrected for its size, and set against HSE06's band edges", "program": "VASP 6.6.1, with our DFT code for the band edges and the permittivity, and pydefect 0.10.1 for the correction", "known_error": "This sort of defect wasn't checked systematically, but donors' levels deeper than 0.1 eV were 0.4 eV from measured ones on average, and anion vacancies' 0.6 eV; formation energies were 0.5 eV off for Schottky and Frenkel pairs, nearly all in halides, and a like calculation of neutral oxygen vacancies was 0.8 eV off."}, "notes": ["Charges from +2 to −2 were calculated, in a supercell of 48 atoms whose images lie 10.6 Å apart. There, at one mean-value k-point, away from Γ, VASP relaxed 16 defect structures with PBEsol, and then, with r²SCAN+rVV10, the best at each charge that the defect held. A relaxation stops, often at its first step in the second functional, once it is predicted to gain under 4 meV more in the first or 8 meV in the second, and that gain is counted. One that runs out of steps may have up to 50 meV left. The size correction (after Kumagai and Oba) uses a static permittivity of 7.1 to 9.6 by axis.", "The remaining notes are on the crystal's structure and ground state.", "The gap in r²SCAN+rVV10 is typically 20 to 30% too narrow, by our tests."], "caution": "Some of these results are doubtful; see the notes after them.", "values": {"host_band_gap_eV": 2.21, "stable_charges": [2, 1, 0, -2], "transition_levels": [{"charges": "+2/+1", "above_valence_band_eV": 0.55, "below_conduction_band_eV": 1.66}, {"charges": "+1/0", "above_valence_band_eV": 0.78, "below_conduction_band_eV": 1.43}, {"charges": "0/-2", "above_valence_band_eV": 2.13, "below_conduction_band_eV": 0.07}], "formation_energy_with_fermi_level_at_valence_band_top_eV": {"+2": -0.06, "+1": 0.49, "0": 1.27, "-1": 3.55, "-2": 5.54}, "formation_energy_with_fermi_level_in_mid_gap_eV": 1.27, "growth_for_these_energies": {"favours_the_defect": "most", "chemical_potentials_from_elements_at_0_K_eV": {"Se": 0.0}, "in_equilibrium_with": ["elemental Se"]}, "opposite_growth": {"chemical_potentials_from_elements_at_0_K_eV": {"Se": -0.46}, "in_equilibrium_with": ["solid Li₄SnSe₄ from the Materials Project", "solid SnSe from the Materials Project"], "adds_to_formation_energy_eV": 0.46}, "unpaired_electrons": {"+2": 0, "+1": 1, "0": 0, "-2": 0}, "capture_of_a_carrier": {"charge_before": 1, "captures": "electron", "zero_phonon_line_eV": 1.43, "relaxation_energy_eV": 0.78, "mean_phonon_energy_meV": 18, "huang_rhys_factor": null, "classical_barrier_to_nonradiative_capture_eV": 0.14, "emission_peak_if_radiative_eV": 0.65, "emission_width_at_300_K_eV": 0.48}}, "structure": {"cell": {"a": 12.522, "b": 7.21, "c": 7.826, "beta": 120.98}, "sites": [["Li", "4a", 0, 0.0658, 0], ["Li", "4a", 0.1739, 0.4123, 0.5264], ["Sn", "4a", 0.3172, 0.0852, -0.0068], ["Se", "4a", 0.1235, 0.0972, 0.3746], ["Se", "4a", 0.2921, 0.4174, 0.897], ["Se", "4a", 0.4575, 0.0797, 0.3828]], "relaxed_in": "r²SCAN+rVV10", "starting_structure": "a measured one from the Crystallography Open Database"}, "ground_state": {"method": "r²SCAN+rVV10", "program": "our DFT code", "energy_above_hull_meV_per_atom": 0, "magnetic_order": "none"}, "notes_on_the_results": {"notes": ["Aligned by the mean electrostatic potential, HSE06's valence-band top lies 0.32 eV below r²SCAN+rVV10's, and its conduction-band bottom 0.21 eV above r²SCAN+rVV10's, whose gap is 1.68 eV with the supercell's settings. These values leave out spin–orbit coupling, which narrows the ground state's gap by 0.07 eV. Unless it is said below, a deep level stays put while those edges move, so its depth changes by that edge's shift.", "The level (0/−2) takes more than one electron at once (negative U), and there the charge −1 lies 0.15 eV higher.", "At a charge of −2, it has 2 Se at 2.46 to 2.94 Å, 1 Sn at 2.64 Å and 1 Li at 2.78 Å, and one Sn atom has moved 1.3 Å off its site. At a charge of 0, it has 3 Li at 2.44 to 2.77 Å and 2 Se at 2.51 to 2.73 Å, and one Li atom has moved 1.3 Å away from it. At a charge of +1, with one unpaired electron and 72% of the atoms' spin on two Se, it has 1 Se at 2.31 Å and 1 Li at 2.48 Å, and one Se atom has moved 1.1 Å away from it. At a charge of +2, it has 2 Se at 2.37 to 2.41 Å and 1 Li at 2.58 Å, and one Li atom has moved 1.1 Å away from it.", "At a charge of +1 the defect can capture an electron from the conduction-band bottom, which frees 1.43 eV. The atoms then move, by 15.8 amu^½ Å in mass-weighted distance, and give 0.78 eV to phonons, so the emission peaks at 0.65 eV. Of that relaxation, 0.11 eV is the correction for the cell's size, mostly for the ions' polarisation beyond it. The motion and its forces are only those within the cell. By the forces that set off that motion, the phonons' mean energy is 18 meV, and so the Huang–Rhys factor is 44. That makes the band 0.28 eV wide at half its height in the cold, and 0.48 eV at 300 K. The two states' parabolas cross 0.14 eV up, which is the classical barrier to capture without light. Any error in HSE06's gap passes into these energies. Stiff modes rule the phonons' mean energy, and far softer ones the atoms' motion, so that Huang–Rhys factor can't be trusted. In our tests in GaN, this method's emission peaks were 0.15 to 0.9 eV too low.", "At a charge of +2 at least one starting structure didn't settle, or rearranged the whole cell, and is left out. That near the conduction-band bottom, and at so high a charge, (0/−2) may not lie in the gap at all, given the error of the correction for the cell's size.", "With the Fermi level less than 0.03 eV above the valence-band top its energy is below zero, so it would form until it had pushed the Fermi level back.", "The level (0/−2) lies inside r²SCAN's own conduction band, and would leave the gap if it moved with that edge to HSE06's. The charge +1 is stable by only 0.11 eV, which is within this method's error, so it may not be stable at all. Each charge's spin was chosen at a k-point that splits degenerate levels, and in PBEsol unless another came close there, so a higher one may be the true one. Only its likeliest places were calculated, so a lower one may have been missed. Only the nearest neighbours are listed, so longer bonds may be left out."]}, "run_times": {"this_property": ["Our DFT code, r²SCAN single point, 2 runs (12 atoms): 12 s (36 k-points) and 18 s (5×5×5 k-mesh) on 4 vCPUs (AMD EPYC 9R45).", "Our DFT code, r²SCAN single point with band energies, 3 runs (12 atoms): from 23 s (36 k-points, bands at 5 k-points) to 43 s (36 k-points, bands at 75 k-points) on 4 vCPUs (Intel Xeon), summing to 99 s.", "Our DFT code, HSE06 single point (12 atoms, 36 k-points): 84 s on 16 vCPUs (Intel Xeon).", "Our DFT code, r²SCAN DFPT Γ-point phonons, permittivity and Born charges with their ground state (12 atoms, 48 k-points, further k-points of its own for the field's response): 95 s on 16 vCPUs (AMD EPYC).", "pydefect, finite-size charge corrections, 24 runs: 1 to 3 s each on 4 vCPUs (AMD EPYC), summing to 44 s.", "Its runs, timed or not, include those on the perfect crystal, and any on an element, but not those behind its hull of competing phases."]}}